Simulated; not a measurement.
{"formula": "BaAgAsTe3", "space_group": "P2_1/m", "property": "effective masses", "method": {"name": "r²SCAN+rVV10 without spin–orbit coupling or phonons, as the bare bands' conductivity masses, averaged over each edge's carriers at 300 K", "program": "The DFT code and BoltzTraP2 26.3.1"}, "notes": ["A carrier's mass is the harmonic mean over directions.", "The distance to the next band is the least at one k-point, among the states within 0.1 eV of the edge.", "Spin–orbit coupling on its heavy atoms can change the masses markedly.", "Coordinates of k are in the reciprocal axes of the conventional cell.", "The remaining notes are on the crystal's structure and ground state.", "r²SCAN+rVV10 puts Cu's and Ag's filled d levels too high, so such a compound's gap is typically 0.6 to 1.1 eV too narrow, and can close."], "caution": "Some of these results are doubtful; see the notes after them.", "structure": {"cell": {"a": 8.475, "b": 4.437, "c": 10.181, "beta": 106.82}, "sites": [["Ag", "2e", 0.0761, 0.25, 0.0918], ["Ba", "2e", 0.225, 0.25, 0.7827], ["As", "2e", 0.6803, 0.25, 0.6315], ["Te", "2e", 0.1023, 0.25, 0.3832], ["Te", "2e", 0.5459, 0.25, 0.3562], ["Te", "2e", 0.7265, 0.25, 0.95]], "relaxed_in": "r²SCAN+rVV10", "starting_structure": "a calculated one from the Alexandria database"}, "values": {"electron_mass_mₑ": 0.28, "electron_masses_by_direction_mₑ": {"along b": 0.12, "at 2° from a": 0.5, "at 2° from the normal to the ab plane": 5.2}, "electron_density_of_states_mass_mₑ": 0.6, "effective_density_of_conduction_states_at_300_K_per_cm3": 1.2e+19, "conduction_bottom_at": "zone-boundary point k = (0.5, 0, 0)", "distance_to_the_next_conduction_band_eV": 0.49, "hole_mass_mₑ": 0.62, "hole_masses_by_direction_mₑ": {"along b": 0.26, "at 4° from a": 1.2, "at 4° from the normal to the ab plane": 4.3}, "hole_density_of_states_mass_mₑ": 0.9, "effective_density_of_valence_states_at_300_K_per_cm3": 2.1e+19, "valence_top_at": "Γ", "distance_to_the_next_valence_band_eV": 0.3}, "ground_state": {"method": "r²SCAN+rVV10", "program": "dft", "energy_above_hull_meV_per_atom": 66, "magnetic_order": "none"}, "notes_on_the_results": {"notes": ["The gap of these bands, 0.31 eV, is well under HSE06's with spin–orbit coupling, 0.52, so a light band's mass is probably too light."], "on_the_method": {"known_error": "These bands' gap is far from HSE06's, which our tests don't cover, and a light band's mass can then be off by a factor of two or more."}}, "run_times": {"this_property": ["r²SCAN+rVV10 single point with band energies, 6 runs (12 atoms, 60 k-points): from 10 s (bands at 46 k-points) to 27 s (bands at 320 k-points) on 16 vCPUs (AMD EPYC), summing to 2.0 min.", "BoltzTraP2, band interpolation and Boltzmann transport (12 atoms, 3 bands, 661 irreducible k-points): 18 s on 4 vCPUs (AMD EPYC).", "Together these used 33 vCPU-minutes."]}}